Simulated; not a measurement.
{"formula": "AgReCl6", "space_group": "C2/m", "property": "magnetic ground state among collinear orders", "method": {"name": "r²SCAN+rVV10", "program": "dft", "known_error": "On insulators without a U in our tests, it told rightly whether a magnet has a net moment or is an antiferromagnet in 124 of 135, missed measured ordered moments by 0.4 μB on average, and gave an order to 9 of 22 that really have none. Its competing phases and elements may have used any of our builds. Put on one zero, their energies agreed within 0.13 meV per atom in nine of ten, but about one magnetic run in fifty ended in another state."}, "notes": ["The moments are spins alone, and a site's is that within a sphere whose radius is about 0.4 of its atom's shortest bond. That holds only a third to three quarters of a 4d or 5d ion's spin.", "A label such as Cl2 counts that element's sites, in the structure's order.", "The values with spin–orbit coupling rest on a further run, with no atom moved and the spins started along c. All the others leave it out.", "Without a U, the gap in r²SCAN+rVV10 of a compound with moments on an open d shell can be several times too narrow.", "The magnetic orders were compared without spin–orbit coupling, which is strong on Re, and can change which is lowest."], "caution": "Some of these results are doubtful; see the notes after them.", "structure": {"cell": {"a": 6.464, "b": 10.262, "c": 6.142, "beta": 107.66}, "sites": [["Ag", "2a", 0, 0, 0], ["Re", "2d", 0, 0.5, 0.5], ["Cl", "4i", 0.2587, 0, 0.7073], ["Cl", "8j", 0.2025, 0.3382, 0.7381]], "relaxed_in": "r²SCAN+rVV10", "starting_structure": "a calculated one from the Alexandria database"}, "values": {"magnetic_order": "antiferromagnetic", "kind_of_order_is_decided_in_this_method": false, "net_moment_μB_per_formula_unit": 0.0, "site_moments_μB": {"Re": [1.2, -1.2], "Cl2": [0.05, -0.05, 0.02, -0.02]}, "with_spin_orbit": {"sizes_of_spin_moments_μB": {"Re": 1.16}}, "without_it_on_the_same_k_points": {"sizes_of_spin_moments_μB": {"Re": 1.2}}, "list_of_orders_from_another_structure_or_filling": [{"order": "parallel spins", "energy_meV_per_magnetic_atom": 0}, {"order": "spins opposed in none of the Re–Re pairs at 6.05 Å and all at 6.13 Å", "energy_meV_per_magnetic_atom": 2.8}, {"order": "the ground state's order (spins opposed in half of the Re–Re pairs at 6.05 Å and none at 6.13 Å)", "energy_meV_per_magnetic_atom": 7.7}, {"order": "spins opposed in half of the Re–Re pairs at 6.05 Å and all at 6.13 Å", "energy_meV_per_magnetic_atom": 7.8}, {"order": "spins opposed in all of the Re–Re pairs at 6.05 Å and all at 6.13 Å", "energy_meV_per_magnetic_atom": 9.8}]}, "ground_state": {"method": "r²SCAN+rVV10", "program": "dft", "energy_above_hull_meV_per_atom": 27}, "notes_on_the_results": {"notes": ["By their coarse meshes of k-points, the list's energies can be several meV off.", "The runs in the list of orders had another structure, spin state or filling of the orbitals than the ground state, so their energies don't measure the coupling of its spins.", "The magnetic order is undecided, since the lowest states are too close to rank with confidence. One of them has a net moment of 2.0 μB per formula unit, and the values are for another. Spins are opposed in half of the Re–Re pairs at 6.06 Å and in none at 6.14 Å. The spins form alternating (110) layers, 5.3 Å apart. With its spins parallel, the net moment is 2.00 μB per formula unit, which counts the spin outside the spheres too.", "No state is clearly lower than this one, of those found from 17 collinear starts. The list's distances and energies, per Re, are from rougher runs with fewer k-points, on the structure to which parallel spins first relaxed. With the two compared states relaxed and with the full k-points, this state lies 0.4 meV per Re above parallel spins. That is within these runs' error. The list leaves out further states, from +9.2 up.", "Parallel spins gain 7.0 meV per Re when they are relaxed from this order's own structure. The comparison of the orders is with that state, on a finer k-mesh than the other final runs', on whose own mesh it lies 0.4 meV per Re below this one.", "In its magnetic order, a distortion strains the crystal by up to 1.0% and shifts atoms by up to 0.06 Å, which is averaged out in the structure that is given. Before that averaging, Re has 6 Cl (2 at 2.29, 2 at 2.31 and 2 at 2.36 Å)."]}}